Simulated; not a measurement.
{"formula": "La2RuZn4", "space_group": "P4/nmm", "property": "relaxed structure and formation energy", "method": {"name": "r²SCAN", "program": "dft", "known_error": "On alloys and other crystals with few anions or none in our tests, it missed measured formation enthalpies by 0.05 eV per atom and volumes by 1.5% on average. Its competing phases and elements may have used any of our builds. Put on one zero, their energies agreed within 0.13 meV per atom in nine of ten, but about one magnetic run in fifty ended in another state."}, "notes": ["A learned potential took the relaxation's first steps, and DFT finished it. No distortion of lower symmetry was looked for, except any that an order of spins or orbitals brings, so the crystal may be unstable against one.", "The hull is built from a list of measured and predicted phases of these elements, in the same method. Most of those were relaxed by a learned potential and then loosely by DFT, which in a few left the potential's cell as it was.", "In our tests the cohesive energies of 22 transition metals missed by 0.4 eV per atom on average, and a compound carries its elements' errors in proportion.", "The states at the Fermi level are averaged over about 0.1 eV.", "A label such as La1 counts that element's sites, in the structure's order.", "The formation energy is relative to double hcp La, hcp Ru and hcp Zn.", "Our list of phases has no other structure of this formula, so none was compared."], "values": {"formation_energy_eV_per_atom": -0.391, "energy_above_hull_meV_per_atom": 0, "cohesive_energy_eV_per_atom": 3.25, "band_gap_eV": 0.0, "states_at_fermi_level_per_eV_per_atom": 0.25, "unenhanced_sommerfeld_coefficient_mJ_per_K2_per_mol_of_atoms": 0.59, "density_g_per_cm3": 7.63, "volume_Å3_per_atom": 19.91, "magnetic_order": "none", "dimensions_of_bonding": 3, "is_polar": false, "nearest_neighbours_Å": {"Zn–Zn": 2.47, "La–Ru": 2.73, "La–Zn": 3.13}, "neighbours": {"La1": "2 Ru at 2.73 Å (180° apart), 8 Zn at 3.13 Å and 4 La at 3.76 Å", "La2": "12 Zn (4 at 3.16, 4 at 3.26 and 4 at 3.42 Å) and 4 La at 3.76 Å", "Ru": "2 La at 2.73 Å and 8 Zn at 2.81 Å", "Zn": "3 Zn (1 at 2.47 and 2 at 2.60 Å), 2 Ru at 2.81 Å and 5 La at 3.13 to 3.42 Å"}, "lowest_mixture_of_other_formulas": [{"formula": "LaRuZn2", "space_group": "Pnma", "share_of_atoms": 0.571, "formation_energy_eV_per_atom": -0.367, "structure_is_by_analogy": true}, {"formula": "LaZn2", "space_group": "Imma", "share_of_atoms": 0.429, "formation_energy_eV_per_atom": -0.4, "structure_is_from": "the Materials Project"}], "energy_above_that_mixture_meV_per_atom": -10}, "structure": {"origin_choice": 2, "cell": {"a": 7.144, "c": 5.461}, "sites": [["La", "2a", 0.75, 0.25, 0], ["La", "2c", 0.25, 0.25, 0.2161], ["Ru", "2b", 0.75, 0.25, 0.5], ["Zn", "8j", 0.0682, 0.0682, 0.6874]], "relaxed_in": "r²SCAN", "before_relaxation": {"source": "a calculated one, made by putting other elements into a structure from the Materials Project or the Crystallography Open Database and relaxing it with the learned potential PET-OMat", "space_group": "P4/nmm", "origin_choice": 2, "cell": {"a": 7.201, "c": 5.491}, "sites": [["La", "2a", 0.75, 0.25, 0], ["La", "2c", 0.25, 0.25, 0.2086], ["Ru", "2b", 0.75, 0.25, 0.5], ["Zn", "8j", 0.0679, 0.0679, 0.6882]]}}, "notes_on_the_results": {"notes": ["The relaxed crystal is itself among the listed phases, one built by analogy with a form of Ce₂RuZn₄.", "No lower state came from starting with parallel or opposed spins.", "It has no gap, as the valence and conduction bands overlap, by at least 0.38 eV."]}, "run_times": {"relaxation_and_ground_state": ["The learned potential PET-MAD, first guess at the structure, which DFT may not use (14 atoms): 15 s on 4 vCPUs (AMD EPYC).", "r²SCAN single point, 8 runs (14 atoms): from 11 s (175 k-points, light settings) to 34 s (175 k-points, spin-polarised, light settings) on 4 vCPUs (AMD EPYC), summing to 2.8 min.", "r²SCAN single point, 4 runs (28 atoms, spin-polarised, light settings): from 12 s to 17 s (both of those: 64 k-points) on 16 vCPUs, summing to 56 s.", "r²SCAN relaxation (14 atoms, 144 k-points, 6 steps): 17 s on 16 vCPUs (AMD EPYC).", "r²SCAN single point with band energies, 2 runs (14 atoms, 160 k-points): 15 s (bands at 90 k-points) and 21 s (bands at 267 k-points) on 16 vCPUs.", "r²SCAN single point with band energies, 2 runs (14 atoms, 160 k-points): 16 s (bands at 16 k-points) and 22 s (bands at 22 k-points) on 4 vCPUs (AMD EPYC).", "Together these used 44 vCPU-minutes."]}}